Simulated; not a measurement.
{"series": "Ions by the loss of NMe2 from HfF₃₋ₙ(NMe2)ₙ, in the gas", "what_changes": "the number of F ligands that NMe2 replaces, n", "about": "These values are gathered from the members' own records, and the series may have further members that aren't given here. A pair of members is compared in the methods that have both. The methods disagree on it if two put it in opposite orders, each by more than any stated margin, and it's otherwise too close to tell if one is within that margin. Signs are counted likewise. A percentage is null where the mean size is within the margin. Agreement between methods doesn't show that they're right.", "quantities": [{"quantity": "the threshold at 0 K of dissociative attachment, with the electron on what is lost, in eV", "methods_and_checks": ["A threshold is the least energy that an electron has to bring for the parts at rest, with no barrier or resonance calculated, and a negative one means that the step gives out energy. Single points in PySCF, in a triple-zeta basis with diffuse functions (quadruple zeta for CCSD(T)), on ωB97X-D3(BJ) structures, with a shared spin–orbit shift and, unless the value is vertical, zero-point energy. A member may never have been made. Each ion has the lowest form that any start reached. Other isomers weren't searched for, and may lie lower. Thresholds of attachment aren't checked against measurements."], "members": [{"member": "e⁻ + HfF2(NMe2) → HfF2 + NMe2⁻", "ωB97M-V": 3.33, "PBE0-D3(BJ)": 3.63, "r²SCAN-D4": 3.64, "B2GP-PLYP-D3(BJ)": 3.55, "CCSD(T)": 3.31}, {"member": "e⁻ + HfF(NMe2)2 → HfF(NMe2) + NMe2⁻", "ωB97M-V": 3.25, "PBE0-D3(BJ)": 3.47, "r²SCAN-D4": 3.69, "B2GP-PLYP-D3(BJ)": 3.41}, {"member": "e⁻ + Hf(NMe2)3 → Hf(NMe2)2 + NMe2⁻", "ωB97M-V": 3.16, "PBE0-D3(BJ)": 3.35, "r²SCAN-D4": 3.52, "B2GP-PLYP-D3(BJ)": 3.33}], "agreement": {"margin": 0.05, "all methods": {"on_each_member's_sign": {"agree": 3, "disagree": 0}, "on_each_pair's_order": {"agree": 2, "disagree": 0, "too_close_to_tell": 1}}, "PBE0-D3(BJ) against ωB97M-V": {"on_each_member's_sign": {"agree": 3, "disagree": 0}, "on_each_pair's_order": {"agree": 3, "disagree": 0}, "mean_difference": 0.237, "mean_absolute_difference_as_percent_of_the_mean_size": 7.3, "mean_absolute_difference_in_changes_between_members_as_percent_of_their_mean_size": 64.7}, "r²SCAN-D4 against ωB97M-V": {"on_each_member's_sign": {"agree": 3, "disagree": 0}, "on_each_pair's_order": {"agree": 2, "disagree": 0, "too_close_to_tell": 1}, "mean_difference": 0.37, "mean_absolute_difference_as_percent_of_the_mean_size": 11.4, "mean_absolute_difference_in_changes_between_members_as_percent_of_their_mean_size": 76.5}, "B2GP-PLYP-D3(BJ) against ωB97M-V": {"on_each_member's_sign": {"agree": 3, "disagree": 0}, "on_each_pair's_order": {"agree": 3, "disagree": 0}, "mean_difference": 0.183, "mean_absolute_difference_as_percent_of_the_mean_size": 5.6, "mean_absolute_difference_in_changes_between_members_as_percent_of_their_mean_size": 35.3}}}, {"quantity": "the threshold at 0 K of dissociative ionisation, in eV", "methods_and_checks": ["A threshold is the least energy that an electron has to bring for the parts at rest, with no barrier or resonance calculated, and a negative one means that the step gives out energy. Single points in PySCF, in a triple-zeta basis with diffuse functions (quadruple zeta for CCSD(T)), on ωB97X-D3(BJ) structures, with a shared spin–orbit shift and, unless the value is vertical, zero-point energy. A member may never have been made. Each ion has the lowest form that any start reached. Other isomers weren't searched for, and may lie lower. The check that follows covers only the members that are marked as within it. On 16 measured thresholds of dissociative ionisation (of halomethanes, three hydrides and three carbonyls), ωB97M-V is off by a mean of 0.25 eV (2.1%), which passes the limit of 3% that was set beforehand, as do its trends."], "members": [{"member": "e⁻ + HfF2(NMe2) → HfF2⁺ + NMe2 + 2 e⁻", "ωB97M-V": 11.58, "PBE0-D3(BJ)": 11.54, "r²SCAN-D4": 11.52, "B2GP-PLYP-D3(BJ)": 11.7, "CCSD(T)": 11.68}, {"member": "e⁻ + HfF(NMe2)2 → HfF(NMe2)⁺ + NMe2 + 2 e⁻", "ωB97M-V": 10.31, "PBE0-D3(BJ)": 10.2, "r²SCAN-D4": 10.18, "B2GP-PLYP-D3(BJ)": 10.32}, {"member": "e⁻ + Hf(NMe2)3 → Hf(NMe2)2⁺ + NMe2 + 2 e⁻", "ωB97M-V": 9.5, "PBE0-D3(BJ)": 9.36, "r²SCAN-D4": 9.36, "B2GP-PLYP-D3(BJ)": 9.51}], "agreement": {"margin": 0.05, "all methods": {"on_each_member's_sign": {"agree": 3, "disagree": 0}, "on_each_pair's_order": {"agree": 3, "disagree": 0}}, "PBE0-D3(BJ) against ωB97M-V": {"on_each_member's_sign": {"agree": 3, "disagree": 0}, "on_each_pair's_order": {"agree": 3, "disagree": 0}, "mean_difference": -0.0967, "mean_absolute_difference_as_percent_of_the_mean_size": 0.9, "mean_absolute_difference_in_changes_between_members_as_percent_of_their_mean_size": 4.8}, "r²SCAN-D4 against ωB97M-V": {"on_each_member's_sign": {"agree": 3, "disagree": 0}, "on_each_pair's_order": {"agree": 3, "disagree": 0}, "mean_difference": -0.11, "mean_absolute_difference_as_percent_of_the_mean_size": 1.1, "mean_absolute_difference_in_changes_between_members_as_percent_of_their_mean_size": 3.8}, "B2GP-PLYP-D3(BJ) against ωB97M-V": {"on_each_member's_sign": {"agree": 3, "disagree": 0}, "on_each_pair's_order": {"agree": 3, "disagree": 0}, "mean_difference": 0.0467, "mean_absolute_difference_as_percent_of_the_mean_size": 0.4, "mean_absolute_difference_in_changes_between_members_as_percent_of_their_mean_size": 5.3}}}, {"quantity": "the threshold at 0 K of dissociative attachment, with the electron on what remains, in eV", "methods_and_checks": ["A threshold is the least energy that an electron has to bring for the parts at rest, with no barrier or resonance calculated, and a negative one means that the step gives out energy. Single points in PySCF, in a triple-zeta basis with diffuse functions (quadruple zeta for CCSD(T)), on ωB97X-D3(BJ) structures, with a shared spin–orbit shift and, unless the value is vertical, zero-point energy. A member may never have been made. Each ion has the lowest form that any start reached. Other isomers weren't searched for, and may lie lower. Thresholds of attachment aren't checked against measurements."], "members": [{"member": "e⁻ + HfF2(NMe2) → HfF2⁻ + NMe2", "ωB97M-V": 3.0, "PBE0-D3(BJ)": 3.11, "r²SCAN-D4": 3.18, "B2GP-PLYP-D3(BJ)": 3.19, "CCSD(T)": 3.05}, {"member": "e⁻ + HfF(NMe2)2 → HfF(NMe2)⁻ + NMe2", "ωB97M-V": 3.41, "PBE0-D3(BJ)": 3.42, "r²SCAN-D4": 3.46, "B2GP-PLYP-D3(BJ)": 3.55}, {"member": "e⁻ + Hf(NMe2)3 → Hf(NMe2)2⁻ + NMe2", "ωB97M-V": 3.72, "PBE0-D3(BJ)": 3.66, "r²SCAN-D4": 3.67, "B2GP-PLYP-D3(BJ)": 3.85}], "agreement": {"margin": 0.05, "all methods": {"on_each_member's_sign": {"agree": 3, "disagree": 0}, "on_each_pair's_order": {"agree": 3, "disagree": 0}}, "PBE0-D3(BJ) against ωB97M-V": {"on_each_member's_sign": {"agree": 3, "disagree": 0}, "on_each_pair's_order": {"agree": 3, "disagree": 0}, "mean_difference": 0.02, "mean_absolute_difference_as_percent_of_the_mean_size": 1.8, "mean_absolute_difference_in_changes_between_members_as_percent_of_their_mean_size": 23.6}, "r²SCAN-D4 against ωB97M-V": {"on_each_member's_sign": {"agree": 3, "disagree": 0}, "on_each_pair's_order": {"agree": 3, "disagree": 0}, "mean_difference": 0.06, "mean_absolute_difference_as_percent_of_the_mean_size": 2.8, "mean_absolute_difference_in_changes_between_members_as_percent_of_their_mean_size": 31.9}, "B2GP-PLYP-D3(BJ) against ωB97M-V": {"on_each_member's_sign": {"agree": 3, "disagree": 0}, "on_each_pair's_order": {"agree": 3, "disagree": 0}, "mean_difference": 0.153, "mean_absolute_difference_as_percent_of_the_mean_size": 4.5, "mean_absolute_difference_in_changes_between_members_as_percent_of_their_mean_size": 8.3}}}]}